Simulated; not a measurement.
{"formula": "Nb4AuGaC2", "space_group": "P-6m2", "property": "optical response and colour of a metal", "method": {"name": "r²SCAN", "program": "dft", "known_error": "In our tests on 21 metals, its reflectance near 633 nm missed the measured one by 4 percentage points in the median, but by 19 to 28 in copper, TiN and AuAl₂, and in an earlier test by 38 in VN."}, "notes": ["The spectrum is that of independent particles, without local fields or spin–orbit coupling. The free electrons' damping isn't calculated, but taken as 0.1 eV. The transitions between bands are smeared by 0.1 eV, and their lifetimes, which would smooth peaks and dips, are left out.", "A reflectance is a flat surface's at normal incidence, and the colour is that of its mirror reflection in daylight. They and ε are means over polarisations. The film is free-standing and has that mean ε, and the sunlight is AM1.5G. The sphere is far smaller than the wavelength, and a value for a range is a mean over photon energy. The dip is the lowest clear local minimum from 390 to 750 nm, and its place is only rough.", "The lowest plasmon is taken as the first energy at which ε₁ rises through zero with an ε₂ under 2, or under 5 if that zero is sharp. The strongest peak of energy loss can lie far higher. Over 8 eV ε₁ often grazes zero, so the plasmon can be many eV wide, and another zero could have counted. Its energy hasn't been tested against measurement."], "structure": {"cell": {"a": 3.16, "c": 13.617}, "sites": [["Nb", "2g", 0, 0, 0.341], ["Nb", "2h", "1/3", "2/3", 0.1651], ["Au", "1a", 0, 0, 0], ["Ga", "1d", "1/3", "2/3", 0.5], ["C", "2i", "2/3", "1/3", 0.2515]], "relaxed_in": "r²SCAN", "starting_structure": "a calculated one from the Open Quantum Materials Database"}, "values": {"unscreened_plasma_energy_of_free_electrons_eV": 3.74, "least_unscreened_plasma_energy_over_polarisations_eV": 1.69, "polarisation_of_plasmon_and_onset": "across c", "lowest_plasmon_eV": 17.38, "interband_onset_eV": null, "reflectance_percent": {"450 nm": 53, "550 nm": 47, "633 nm": 55, "650 nm": 55}, "permittivity_at_633_nm": {"ε1": -0.48, "ε2": 21}, "dip_in_reflectance": {"wavelength_nm": 550, "reflectance_percent": 47}, "interband_ε2": {"0.5 eV": 32, "0.75 eV": 48, "1 eV": 48, "1.25 eV": 35, "1.5 eV": 31, "2 eV": 20, "3 eV": 15, "5 eV": 11}, "plasmonic_quality_−ε1/ε2_at_633_nm": 0.02, "colour_CIELAB": {"L*": 76, "a*": 4, "b*": -3, "C*": 5}, "sunlight_absorbed_by_an_opaque_piece_percent": 43, "daylight_through_a_10_nm_film_percent": 24, "width_of_hyperbolic_range_eV": 0.14, "absorption_of_a_small_sphere_in_water_um2_per_um3": {"400 to 700 nm": 13, "700 to 1350 nm": 4.4}, "mean_interband_ε2_from_800_to_2500_nm": 40}, "ground_state": {"method": "r²SCAN", "program": "dft", "energy_above_hull_meV_per_atom": 0, "magnetic_order": "none"}, "notes_on_the_results": {"notes": ["The free electrons' plasma energy is 3.74 eV (4.4 across c and 1.7 along c). The plasmon is given for light polarised across c, where the crystal conducts best. That polarisation's ε₁ first rises through zero at 0.61 eV, but with an ε₂ of 27 that is too damped to count as a plasmon. The lowest zero that is sharp, or has little loss, is the plasmon at 17.38 eV.", "Up to 8 eV, the mean ε₂ of the transitions between bands has local peaks of 53 at 0.9 eV, 12 at 5.4 eV and 12 at 6.6 eV. For light polarised across c, the ε₂ of the transitions between bands is already over 1 at 0.3 eV, the lowest energy that is looked at, so no onset is given. A clear window, in which it stays under 1 just above the plasmon, is looked for only where the plasmon lies under 5 eV.", "At 633 nm, by axis, ε is −1.8 + 23i across c and 2.1 + 17i along c. Depending on the polarisation, it reflects 58% across c and 49% along c, a contrast of 8 points by the unrounded values.", "Between 0.5 and 5 eV, a small sphere of it in water absorbs with its most prominent peak at 4.44 eV, where its cross-section for each volume is 42 μm² per μm³ and ε is −0.56 + 8.8i for the polarisation that absorbs most. The sphere's plasmon needs ε₁ near −3.5 and a small ε₂.", "From 0.31 eV to 0.45 eV the crystal is hyperbolic: ε₁ is negative for one polarisation and positive for another, and in both larger in size than ε₂. The loss matters least at 0.38 eV, where ε is −82 + 53i across c and 60 + 55i along c. Its lower end is set by the positive ε₁, and just beyond it ε is 54 + 55i along c. Its upper end is set by the positive ε₁, and just beyond it ε is 61 + 61i along c."]}, "run_times": {"this_property": ["r²SCAN single point with independent-particle optics (8 atoms, 784 k-points, 105 bands, k·p interpolation between the k-points): 85 s on 4 vCPUs (AMD EPYC)."]}}